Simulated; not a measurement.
{"formula": "GaSnO(BO3)", "space_group": "Pnma", "property": "Seebeck coefficient against doping and temperature", "of": {"carriers": "holes"}, "method": {"name": "Boltzmann equation at a constant relaxation time, on r²SCAN's bands with spin–orbit coupling", "program": "The DFT code and BoltzTraP2 26.3.1", "known_error": "In our only tests with gaps over 1 eV in r²SCAN, on three oxides and TiCoSb, whose gaps reach 2.2 eV, it fell short of all 14 measured coefficients, typically by a third."}, "notes": ["BoltzTraP2 interpolated the bands from 418 k-points that symmetry leaves distinct, and misses further points near the edges by about 1 meV.", "Each mass is that of one parabolic band with as many holes and the same conductivity or Seebeck coefficient.", "The values without an axis are for grains of all orientations side by side.", "While one sign of carrier conducts, the coefficient depends on how the relaxation time changes with energy, and not on its length. The second set of values has scattering in proportion to the density of states, which in doped crystals missed measurements by more, nearly always falling short, and sometimes had the wrong sign.", "The highest power factor is sought among the dopings of 10¹⁷ to 10²¹ per cm³ that give the coefficient the carriers' own sign, and leave the Fermi level within 0.5 eV of the gap.", "Doping only moves the Fermi level in the static crystal's bands, which is crude at 10²¹ per cm³. Phonon drag and polarons are left out, and whether the crystal can be so doped or so heated isn't calculated.", "The remaining notes are on the crystal's structure and ground state.", "The gap in r²SCAN is typically 20 to 30% too narrow, by our tests."], "structure": {"cell": {"a": 7.317, "b": 5.842, "c": 7.918}, "sites": [["Ga", "4a", 0, 0, 0], ["Sn", "4c", 0.0953, 0.25, 0.3589], ["B", "4c", 0.278, 0.25, 0.7699], ["O", "4c", 0.1655, 0.25, 0.908], ["O", "4c", 0.4018, 0.25, 0.3738], ["O", "8d", 0.1637, 0.5456, 0.2001]], "relaxed_in": "r²SCAN", "starting_structure": "a guess, made by putting other elements into another crystal's structure, and relaxing or resizing it with learned potentials"}, "values": {"net_doping_per_cm3": [1e+18, 1e+19, 1e+20, 1e+21], "seebeck_coefficient_microvolt_per_K": {"300 K": [584, 386, 196, 55], "600 K": [669, 471, 276, 104], "900 K": [717, 519, 322, 138]}, "seebeck_coefficient_with_scattering_by_density_of_states_microvolt_per_K": {"300 K": [539, 342, 160, 33], "600 K": [625, 427, 234, 67], "900 K": [670, 472, 276, 93]}, "seebeck_coefficient_by_axis_microvolt_per_K": {"a": {"300 K": [588, 390, 199, 54], "600 K": [671, 473, 277, 101], "900 K": [716, 517, 320, 133]}, "b": {"300 K": [595, 397, 207, 64], "600 K": [686, 488, 292, 121], "900 K": [741, 543, 346, 163]}, "c": {"300 K": [578, 380, 191, 51], "600 K": [661, 463, 268, 95], "900 K": [706, 508, 310, 124]}}, "conductivity_over_relaxation_time_1e18_per_ohm_m_s": {"300 K": [0.016, 0.16, 1.6, 15], "600 K": [0.016, 0.16, 1.6, 15], "900 K": [0.015, 0.15, 1.5, 14]}, "conductivity_over_relaxation_time_by_axis_1e18_per_ohm_m_s": {"a": {"300 K": [0.01, 0.1, 1.0, 10], "600 K": [0.01, 0.1, 1.0, 9.7], "900 K": [0.0096, 0.096, 0.96, 9.0]}, "b": {"300 K": [0.01, 0.1, 1.1, 12], "600 K": [0.011, 0.11, 1.1, 12], "900 K": [0.012, 0.12, 1.2, 12]}, "c": {"300 K": [0.027, 0.27, 2.7, 24], "600 K": [0.025, 0.25, 2.5, 22], "900 K": [0.023, 0.23, 2.3, 20]}}, "fermi_level_below_the_valence_band_top_eV": {"300 K": [-0.11, -0.05, 0.02, 0.18], "600 K": [-0.28, -0.16, -0.03, 0.17], "900 K": [-0.46, -0.28, -0.1, 0.14]}, "conductivity_mass_in_electron_masses": {"300 K": [1.8, 1.8, 1.8, 1.8], "600 K": [1.8, 1.8, 1.8, 1.9], "900 K": [1.9, 1.9, 1.9, 2.0]}, "seebeck_mass_in_electron_masses": {"300 K": [2.0, 2.0, 2.0, 1.9], "600 K": [1.9, 1.9, 1.9, 1.9], "900 K": [1.9, 1.9, 1.9, 1.8]}, "highest_power_factor_over_relaxation_time_1e10_W_per_m_K2_s": {"300 K": 6.6, "600 K": 17, "900 K": 27}, "doping_at_that_power_factor_per_cm3": {"300 K": 2e+20, "600 K": 5e+20, "900 K": 8e+20}, "seebeck_coefficient_at_that_power_factor_microvolt_per_K": {"300 K": 137, "600 K": 144, "900 K": 157}, "gap_of_these_bands_eV": 3.41}, "ground_state": {"method": "r²SCAN", "program": "dft", "energy_above_hull_meV_per_atom": 0, "magnetic_order": "none"}, "notes_on_the_results": {"notes": ["The bands have a gap of 3.41 eV, against a gap of 3.43 eV without spin–orbit coupling.", "Within 0.3 eV of their top, the valence bands have maxima at Γ (one valley)."]}, "run_times": {"this_property": ["r²SCAN+SOC single point with band energies, 4 runs (28 atoms, 36 k-points): from 63 s (bands at 30 k-points) to 3.0 min (bands at 130 k-points) on 16 vCPUs (Intel Xeon), summing to 9.4 min.", "BoltzTraP2, band interpolation and Boltzmann transport (28 atoms, 8 bands, 418 irreducible k-points): 5 s on 4 vCPUs (AMD EPYC).", "BoltzTraP2, band interpolation and search for valleys (28 atoms, 8 bands, 418 irreducible k-points): 3 s on 4 vCPUs (AMD EPYC).", "Together these used 2.5 vCPU-hours."]}}